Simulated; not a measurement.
{"series": "Capture at the (0/-1) level of Mg on a group-IV site, in several hosts", "what_changes": "the host", "about": "These values are gathered from the members' own records, and the series may have further members that aren't given here. A pair of members is compared in the methods that have both. The methods disagree on it if two put it in opposite orders, each by more than any stated margin, and it's otherwise too close to tell if one is within that margin. Signs are counted likewise. A percentage is null where the mean size is within the margin. Agreement between methods doesn't show that they're right.", "quantities": [{"quantity": "the level above the valence band, in eV", "methods_and_checks": ["DFT, in supercells of 120 to 224 sites, with the screened hybrid HSE06, r²SCAN with 1/ε∞ of exact exchange (DD-r²SCAN), the middle-range hybrid HISS and plain r²SCAN. Each has its own band edges and its own curves, along the line between the two charges' minima. A small v is a vacancy. HSE06's levels passed their lab check, missing 55 measured ones, mostly in Si, Ge and GaN, by 0.13 eV on average (10% of the gap), while HISS's and r²SCAN's failed it. HSE06's differences within a host missed by 0.14 eV, nearly their own mean size, its only three in oxides were about 0.4 eV too shallow, and no gate oxide or silicon nitride was checked."], "members": [{"member": "Mg_Si in silicon", "note": "Its own record has further notes.", "HSE06": 0.46, "DD-r²SCAN": 0.45, "r²SCAN": 0.33}, {"member": "Mg_Si in 3C-SiC", "HSE06": 0.79, "DD-r²SCAN": 0.96, "HISS": 1.04, "r²SCAN": 0.55}, {"member": "Mg_Si in 4H-SiC", "note": "It lies on the quasi-cubic site of Si. Its own record has further notes.", "HSE06": 0.68, "DD-r²SCAN": 0.83, "HISS": 0.91, "r²SCAN": 0.44}, {"member": "Mg_C in diamond", "note": "Its own record has further notes.", "HSE06": 2.1, "DD-r²SCAN": 2.24, "HISS": 2.38, "r²SCAN": 1.67}]}, {"quantity": "the mean of the two charges' relaxation energies, in eV", "methods_and_checks": ["DFT, in supercells of 120 to 224 sites, with the screened hybrid HSE06, r²SCAN with 1/ε∞ of exact exchange (DD-r²SCAN), the middle-range hybrid HISS and plain r²SCAN. Each has its own band edges and its own curves, along the line between the two charges' minima. A small v is a vacancy. These missed their lab check: 20 in HSE06, mostly in GaN, were too large by 0.17 eV on average (53% of their mean), as an offset and not a factor, though changes within a host were good to 28%."], "members": [{"member": "Mg_Si in silicon", "note": "Its own record has further notes.", "HSE06": 0.14, "DD-r²SCAN": 0.12, "HISS": 0.17, "r²SCAN": 0.06}, {"member": "Mg_Si in 3C-SiC", "HSE06": 0.34, "DD-r²SCAN": 0.35, "HISS": 0.44, "r²SCAN": 0.2}, {"member": "Mg_Si in 4H-SiC", "note": "It lies on the quasi-cubic site of Si. Its own record has further notes.", "DD-r²SCAN": 0.33, "HISS": 0.43, "r²SCAN": 0.21}, {"member": "Mg_C in diamond", "note": "Its own record has further notes.", "HSE06": 0.12, "DD-r²SCAN": 0.16, "r²SCAN": 0.05}]}, {"quantity": "the classical barrier to capturing a hole, in eV, where the level is in the gap and the curves give one under 2.5", "methods_and_checks": ["DFT, in supercells of 120 to 224 sites, with the screened hybrid HSE06, r²SCAN with 1/ε∞ of exact exchange (DD-r²SCAN), the middle-range hybrid HISS and plain r²SCAN. Each has its own band edges and its own curves, along the line between the two charges' minima. A small v is a vacancy. These missed their lab check: half of 16 in HSE06 were 0.12 to 2.3 eV where the measured activation energy is under 0.09, so a high one doesn't show that the real capture is slow."], "members": [{"member": "Mg_Si in silicon", "note": "Its own record has further notes. HSE06's, DD-r²SCAN's, HISS's and r²SCAN's rest on an extended curve."}, {"member": "Mg_Si in 3C-SiC", "note": "HSE06's, DD-r²SCAN's, HISS's and r²SCAN's rest on an extended curve."}, {"member": "Mg_Si in 4H-SiC", "note": "It lies on the quasi-cubic site of Si. Its own record has further notes. HSE06's, DD-r²SCAN's, HISS's and r²SCAN's rest on an extended curve."}, {"member": "Mg_C in diamond", "note": "Its own record has further notes. HSE06's is over 2.5."}]}]}